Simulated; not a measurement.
{"formula": "Cs3Fe2Br9", "space_group": "P6_3/mmc", "property": "refractive index and optical absorption", "method": {"name": "r²SCAN+U+rVV10 by independent particles, moved to HSE06's gap, without excitons, local fields, phonons or spin–orbit coupling", "program": "dft", "known_error": "We have no test on magnets, and in our tests on 54 other crystals with direct gaps over 1.2 eV, it missed the refractive index measured below the gap by 3% on average."}, "notes": ["In a magnet one shift for all transitions is crude, and those within an ion's own shell, which colour many such crystals, are missing.", "The onsets share the error of HSE06's gap. In our tests on 44 magnetic insulators of 3d metals, HSE06 missed the measured gap, mostly an edge of absorption, by 0.7 eV on average, and was usually too wide.", "The remaining notes are on the crystal's structure and ground state.", "In our tests on five chlorides and bromides, the gap in r²SCAN with a U was up to 1.5 eV too narrow.", "r²SCAN+U+rVV10 can choose the wrong magnetic order, or give one to a crystal that really has none."], "caution": "Some of these results are doubtful; see the notes after them.", "structure": {"cell": {"a": 7.524, "c": 18.628}, "sites": [["Cs", "2b", 0, 0, 0.25], ["Cs", "4f", "1/3", "2/3", 0.0802], ["Fe", "4f", "1/3", "2/3", 0.6548], ["Br", "6h", 0.5113, 0.0226, 0.25], ["Br", "12k", 0.1715, 0.343, 0.5875]], "relaxed_in": "r²SCAN+U+rVV10 (U = 2.5 eV on Fe)", "starting_structure": "a measured one from the Crystallography Open Database"}, "values": {"refractive_index_at_long_wavelengths": 1.99, "electronic_permittivity": 3.96, "refractive_index_at_589_nm": 2.16, "refractive_index_at_589_nm_by_polarisation": {"across c": 2.17, "along c": 2.16}, "birefringence_at_long_wavelengths": 0.009, "birefringence_at_589_nm": 0.017, "abbe_number": null, "onset_of_direct_absorption_at_1_per_μm_eV": 2.61, "onset_above_band_gap_eV": 0.07, "onset_of_direct_absorption_at_10_per_μm_eV": 2.75, "direct_absorption_at_589_nm_per_μm": 0, "efficiency_of_an_ideal_solar_cell_0.5_μm_thick_by_direct_absorption_percent": 10.3}, "ground_state": {"method": "r²SCAN+U+rVV10", "program": "dft", "energy_above_hull_meV_per_atom": 0, "magnetic_order": "antiferromagnetic"}, "notes_on_the_results": {"notes": ["Every transition is moved up by 0.63 eV, which makes the least direct gap 2.54 eV, as in HSE06. That is also its band gap.", "The transition across r²SCAN+U+rVV10's least direct gap is allowed: its Kane energy 2|p|²/m is 1.00 eV, as a mean over polarisations (0.98 across c and 1.1 along c). Several states lie at each end, and the Kane energy is summed over those at one end.", "Some polarisation reaches 1 per μm at 2.59 eV, and at 2.67 eV all of them do, a spread of 0.08 eV. By axis, it is first reached at 2.60 eV across c and 2.67 eV along c.", "Up to 10 eV, the mean ε₂, smoothed by 0.1 eV, has peaks of 4.1 at 3.2 eV, 1.4 at 4.1 eV, 2.3 at 5.1 eV and 5.2 at 8.7 eV.", "The mean index rises by 0.3043 from 656 to 486 nm, for an Abbe number of 3.8, which doesn't count, since the crystal absorbs at or near those wavelengths.", "Sunlight (AM1.5G) offers 5.8 mA/cm² above the band gap of 2.54 eV, of which a film 500 nm thick on a mirror, with no reflection at its front, absorbs 5.0. With only the radiative loss of a perfect absorber with that gap, a film's efficiency would be 10.3%.", "The order of its spins splits polarisations that the given structure makes alike, so the spread of the onsets is unsure, and the birefringence may owe something to that order."]}, "run_times": {"this_property": ["HSE06 single point with band energies (56 atoms, 4 k-points, bands at 3 k-points, spin-polarised): 2.2 min on 32 vCPUs (AMD EPYC).", "r²SCAN+U+rVV10 single point with independent-particle optics (56 atoms, 36 k-points, 353 empty bands, k·p interpolation between the k-points, spin-polarised): 96 min on 32 vCPUs (AMD EPYC).", "r²SCAN+U+rVV10 single point with independent-particle optics (56 atoms, 36 k-points, 1 k-point for the optics, 148 empty bands, spin-polarised): 6.4 min on 16 vCPUs (AMD EPYC).", "Together these used 54 vCPU-hours."]}}